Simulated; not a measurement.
{"formula": "Cd4Te3S", "space_group": "Pmm2", "property": "point defect", "of": {"defect": "Te on S's site"}, "method": {"name": "HSE06 supercell at one k-point, with the atoms held where r²SCAN+rVV10 left them after a search in PBEsol, and corrected for its size", "program": "VASP 6.6.1, with our DFT code for the band gap and the permittivities, and pydefect 0.10.1 for the correction", "known_error": "This sort of defect wasn't checked systematically, but donors' levels deeper than 0.1 eV were 0.3 eV from measured ones on average, and anion vacancies' 0.5 eV."}, "notes": ["Charges from +2 to −2 were calculated, in a supercell of 48 atoms whose images lie 11.0 Å apart. There, at one mean-value k-point, away from Γ, VASP relaxed 17 defect structures with PBEsol, and then, with r²SCAN+rVV10, the best at each charge that the defect held. A relaxation stops, often at its first step in the second functional, once it is predicted to gain under 4 meV more in the first or 8 meV in the second, and that gain is counted. One that runs out of steps may have up to 50 meV left. The size correction (after Kumagai and Oba) uses a static permittivity of 10.3 to 10.6 by axis.", "An electron that might trap itself beside it wasn't sought. Only the nearest neighbours are listed, so longer bonds may be left out.", "The remaining notes are on the crystal's structure and ground state.", "Without spin–orbit coupling, a narrow gap in r²SCAN+rVV10 of a compound of Sb, Te, Hg or Tl can be too wide as well as too narrow.", "With spin–orbit coupling a gap in r²SCAN+rVV10 is usually too narrow, so it needn't be nearer the real one than the gap without."], "caution": "The crystal's structure or ground state is in some doubt; see the notes after the results.", "values": {"host_band_gap_eV": 1.35, "stable_charges": [0], "transition_levels": []}, "structure": {"cell": {"a": 4.493, "b": 9.017, "c": 6.305}, "sites": [["Cd", "1a", 0, 0, 0], ["Cd", "1b", 0, 0.5, 0.0561], ["Cd", "2h", 0.5, 0.2697, 0.4989], ["Te", "1c", 0.5, 0, 0.2673], ["Te", "2g", 0, 0.2628, 0.7653], ["S", "1d", 0.5, 0.5, 0.2623]], "relaxed_in": "r²SCAN+rVV10", "starting_structure": "a calculated one, made by putting other elements into a structure from the Materials Project or the Crystallography Open Database and relaxing it with the learned potential PET-OMat"}, "ground_state": {"method": "r²SCAN+rVV10", "program": "our DFT code", "energy_above_hull_meV_per_atom": 21, "magnetic_order": "none"}, "notes_on_the_results": {"notes": ["VASP then ran HSE06 on one of the defect's structures and on the perfect cell, with the atoms held. Those are the states that were stable in r²SCAN or might become so, and the hybrid hasn't tested any other charge. The valence-band top is the perfect cell's highest level, moved by r²SCAN's step from its k-point to the true top, and the gap of 1.3 eV is HSE06's by our DFT code. These values leave out spin–orbit coupling, which narrows the ground state's gap by 0.18 eV.", "The defect is neutral at every Fermi level, with no level found in the gap. No positive state was found to be stable in the gap. No negative state was found to be stable in the gap.", "Counting from the valence-band top, the study from r²SCAN+rVV10's energies, in the same gap, has no level in the gap.", "At a charge of 0, it has 4 Cd at 2.79 to 2.82 Å, where S had 4 Cd at 2.56 to 2.60 Å.", "The remaining notes are on the crystal's structure and ground state.", "Another structure of this formula, one from Alexandria in space group Pmn2_1, lies 7 meV per atom below the crystal."]}, "run_times": {"this_property": ["Our DFT code, r²SCAN single point, 2 runs (8 atoms): 12 s (140 k-points) and 21 s (36 k-points) on 4 vCPUs (AMD EPYC).", "Our DFT code, r²SCAN single point with band energies, 4 runs (8 atoms): from 11 s (96 k-points, bands at 4 k-points) to 65 s (96 k-points, bands at 108 k-points) on 4 vCPUs, summing to 2.3 min.", "Our DFT code, HSE06 single point (8 atoms, 72 k-points): 81 s on 16 vCPUs (AMD EPYC).", "Our DFT code, r²SCAN DFPT Γ-point phonons, permittivity and Born charges with their ground state (8 atoms, 96 k-points, 350-point k-mesh for the density and further k-points of its own for the field's response): 9.9 min on 4 vCPUs (Intel Xeon Platinum 8488C).", "pydefect, finite-size charge corrections, 14 runs: 2 to 3 s each on 4 vCPUs (AMD EPYC), summing to 29 s.", "Its runs, timed or not, include those on the perfect crystal, and the semilocal search for the defect's structures."]}}